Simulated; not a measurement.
{"title": "HF replacing NH₂ on (*N)(*O)₂Si(NH₂), on amorphous Si₂N₂O with 1.7 NH₂, 3.4 OH and 3.4 NH per nm², at site 2", "sort": "exchange of an end group", "process": "chemical etching, by neutral molecules or atoms in a vacuum, with no ions, light or solvent", "equation": "(*N)(*O)₂Si(NH₂) + HF(g) → (*N)(*O)₂SiF + NH₃(g)", "notation": "A star marks an atom that is bound to the rest of the solid, a dot a dangling bond, and (g) one molecule or atom in the gas.", "surface": "amorphous Si₂N₂O with 1.7 NH₂, 3.4 OH and 3.4 NH per nm². The values are those of this slab's site 2 alone, and a glass's other sites can differ widely, even with the same formula.", "molecules": ["HF, hydrogen fluoride"], "series": [{"series": "A molecule breaks one of a surface atom's bonds (the proton's relay: none; the surface: amorphous Si₂N₂O with 1.7 NH₂, 3.4 OH and 3.4 NH per nm²; the site: 2; the bond: to NH₂; the atom's end groups: (NH₂); the atom's bonds to the solid: 3)", "what_changes": "the etchant", "here": "HF"}, {"series": "A molecule breaks one of a surface atom's bonds (the etchant: HF; the surface: amorphous Si₂N₂O with 1.7 NH₂, 3.4 OH and 3.4 NH per nm²; the site: 2; the bond: to NH₂; the atom's end groups: (NH₂); the atom's bonds to the solid: 3)", "what_changes": "the proton's relay", "here": "none"}, {"series": "A molecule breaks one of a surface atom's bonds (the etchant: HF; the proton's relay: none; the atom's end groups: (NH₂); the atom's bonds to the solid: 3; the kind of bond: an end group's)", "what_changes": "the surface and its site", "here": "amorphous Si₂N₂O with 1.7 NH₂, 3.4 OH and 3.4 NH per nm²; site 2; (*N)(*O)₂Si(NH₂); bond to NH₂"}], "method": {"slab": "The slab was cut from a glass that learned NEP potentials quenched from the melt, and that r²SCAN+rVV10 relaxed to zero stress. Its lower part is held, and the cut bonds there are capped with H. The learned PET-MAD-S 1.6 annealed both the glass and the slab's top, and r²SCAN+rVV10 then chose among several forms. For this record DFT relaxed all but the 43 held atoms of the slab's 115 (Si₃₅N₃₈H₂₄O₁₈), in a periodic cell of 10.92 by 10.79 Å at 90° (1.18 nm²) that is 27.5 Å high. The cell's sides and the held atoms' places were set beforehand, with our DFT code, another plane-wave PAW code.", "dft": "Plane-wave PAW DFT in VASP 6.6.1, with a cutoff of 500 eV, the Γ point alone, Gaussian smearing of 0.01 eV and a dipole correction. Each gas is one molecule in a box, at the same cutoff. The PAW datasets are VASP's F_GW_new, H_GW, N_GW_new, O_GW_new and Si, whose projectors are applied in real space on slabs. Structures were converged on r²SCAN+rVV10's own forces, to 0.03 eV/Å unless a doubt says otherwise, by our optimiser, in which a learned potential only chooses the next point. Each energy is then a single point from a fresh start, with its total moment held at a whole number. Where a closed shell on a slab had orbitals that polarise easily, or a narrow gap, a start with opposed moments was tried too, and a triplet if that won, if the gap was narrow or, in r²SCAN+rVV10, if one atom had filled and empty levels close together. A molecule with a small gap was tried at other total moments. Other methods began from r²SCAN+rVV10's moments, and on a slab kept an open shell's total. The lowest state is given, and that search can miss a lower one. The values in HSE06-D3(BJ), rev-vdW-DF2 and RPBE are such single points on r²SCAN+rVV10's structures, and not those methods' own minima or saddles. RPBE has no dispersion term, so can put a state that dispersion binds, as it does a large adsorbed molecule, far too high. The values on a finer k-mesh are single points on the same structures. Short launches in RPBE start each run, seed its spins, and print the charges of r²SCAN+rVV10's orbitals, which they then hold still. Their energies and forces, of which VASP can warn, aren't used. HSE06's exact exchange is on VASP's coarser grid (PRECFOCK = Fast), which by an estimate puts about 1% of such cases off by 0.02 to 0.05 eV, or over 10% of a small value.", "search": "Paths were searched with the potential PET-MAD (PET-MAD-S 1.6, learned from r²SCAN without spin), with D3(BJ) added. From 1 choice of reacting atoms it relaxed 178 poses with the bonds half made, tried to climb from 7 of them to saddles, and drove the bonds from 16 other starts, and found 19 paths, repeats included. 5 of the lowest paths were then tried in DFT. The record gives one that runs downhill from the gas if there is one, and otherwise the lowest, preferring those without side reactions. Each saddle has a negative curvature in DFT, and was followed down on both sides. A lower path, or another reaction altogether, may exist. Any barrier between the gas and the path's start wasn't searched for in DFT. Beside those counts, a second search from 25 new starts, with another learned potential, offered DFT two further paths. The lowest product was also sought by a second search, from new starts. Adsorbed forms were then sought again, by 113 relaxations on PET-MAD, this time also keeping those in which a proton passes to a base. Some began on the nearby NH₂ groups, which was only tried for hydrogen halides. DFT relaxed 1 of the new forms, which gave the adsorbed complex.", "zero_point_terms": "They are harmonic, from the vibrations of 9 atoms at and around the reacting bonds, with all the others held. DFT's are from central differences of 0.03 Å, which soften the turning of an X–H, so that a free H₂'s or HF's reads up to about 200i cm⁻¹. "}, "known_errors": ["Where 17 saddles from the same search were set against experiments, mostly for small molecules on silicon and metals, r²SCAN+rVV10's energy from the gas was off by 0.38 eV on average (70% of their mean size), and too low in 16. Against seven measured activation energies of eliminations from silanes, halodisilanes and germanes in the gas, r²SCAN+rVV10 with zero-point terms was off by 0.18 eV on average (8%), and missed our mark on the changes between like reactions (0.28 eV off, or about 100% of their mean size). On those molecules ωB97M-V (7%) and CCSD(T) (5%) met our marks. The highest step of one atom's removal didn't predict the measured activation energies of eight whole etches of Si and SiO₂, and missed our mark. Three of those, all by halogens or their atoms, had a stage for which no path to a stable product was found, and the other five were off by 0.8 eV on average (about 80%). These checks, and any counts of repeated searches, are from calculations in our DFT code, another code. The quickest 26 of 28 steps that were searched afresh in both codes had the same sort of outcome, though in one a search found only a part of the path. Their r²SCAN+rVV10 barriers and other energies differed by a mean 0.018 eV (under 2%), and by at most 0.05 eV but for two reaction energies (0.13 and 0.28 eV), whose searches probably found different products. The other 2 weren't compared.", "In a random 44 steps with a whole barrier, a harder search from another seed moved that by a mean 0.04 eV (3%), and lowered no highest saddle by over 0.05 eV, but in two it found only a barrier 0.3 or 0.5 eV (5 or 48%) higher. Of eight with a partial or stray path, it lowered one by 1.05 eV (75% of those barriers' mean). Of 11 with no barrier, it gave a saddle in one. ", "Energies are electronic ones, extrapolated to no smearing, with no zero-point, thermal or entropy terms and no spin–orbit coupling. They hold for this slab and coverage, and the slab's size wasn't varied for this case.", "A lower adsorbed form may still lie nearby. "], "doubts": ["This is one patch of 1.2 nm² of one glass, whose sites differ from each other and from other patches'. Its top has tetrahedra that share an edge, which may be unusually reactive."], "reacting_bonds": {"mechanism_searched": "The reacting Si atom gains F, and the N atom from which it parts gains H.", "site_and_mechanism": "directly", "bonds_to_form": ["Si84–F116", "N113–H117"], "bonds_to_break": ["F116–H117", "Si84–N113"]}, "outcome": "One saddle was found on the path.", "values": [{"quantity": "barrier", "definition": "The energy of the saddle less that of the adsorbed complex. The path itself starts 0.06 eV above the latter, and no barrier between those two was calculated.", "eV": {"r²SCAN+rVV10": 0.58, "HSE06-D3(BJ)": 0.68, "rev-vdW-DF2": 0.56, "RPBE": 0.74, "r²SCAN+rVV10 on a finer k-mesh": 0.58}, "agreement": "The slab's 3 methods with dispersion span 0.12 eV, or 21% of r²SCAN+rVV10's value.", "zero_point_term_to_add_eV": {"r²SCAN+rVV10": 0.05}}, {"quantity": "saddle's energy from the gas", "definition": "The energy of the saddle less that of the reactants apart. It's negative where the saddle lies below the gas's level.", "eV": {"r²SCAN+rVV10": -0.41, "HSE06-D3(BJ)": -0.24, "rev-vdW-DF2": -0.38, "RPBE": 0.13, "r²SCAN+rVV10 on a finer k-mesh": -0.41}, "agreement": "The slab's 3 methods with dispersion agree on the sign, and span 0.17 eV, or 41% of r²SCAN+rVV10's value. RPBE, without dispersion, has the opposite sign to r²SCAN+rVV10.", "zero_point_term_to_add_eV": {"r²SCAN+rVV10": 0.14}}, {"quantity": "reverse barrier", "definition": "The energy of the saddle less that of the path's end.", "eV": {"r²SCAN+rVV10": 1.05, "HSE06-D3(BJ)": 1.12, "rev-vdW-DF2": 0.97, "RPBE": 1.31, "r²SCAN+rVV10 on a finer k-mesh": 1.05}, "agreement": "The slab's 3 methods with dispersion span 0.15 eV, or 14% of r²SCAN+rVV10's value.", "zero_point_term_to_add_eV": {"r²SCAN+rVV10": 0.0}}, {"quantity": "adsorption energy", "definition": "The energy of the adsorbed complex less that of the reactants apart. It's negative where the gas binds, before it reacts. Only places near the reacting sites were searched.", "eV": {"r²SCAN+rVV10": -0.99, "HSE06-D3(BJ)": -0.92, "rev-vdW-DF2": -0.94, "RPBE": -0.61, "r²SCAN+rVV10 on a finer k-mesh": -0.99}, "agreement": "The slab's 3 methods with dispersion agree on the sign, and span 0.07 eV, or 7% of r²SCAN+rVV10's value. RPBE, without dispersion, has the same sign as r²SCAN+rVV10.", "zero_point_term_to_add_eV": {"r²SCAN+rVV10": 0.09}}, {"quantity": "reaction energy", "definition": "The energy of the products apart less that of the reactants apart. It's negative where the step releases energy. The surface after was relaxed from this path's end, and may not be in its lowest form.", "eV": {"r²SCAN+rVV10": -0.92, "HSE06-D3(BJ)": -0.83, "rev-vdW-DF2": -0.83, "RPBE": -0.94, "r²SCAN+rVV10 on a finer k-mesh": -0.92}, "agreement": "The slab's 3 methods with dispersion agree on the sign, and span 0.09 eV, or 10% of r²SCAN+rVV10's value. RPBE, without dispersion, has the same sign as r²SCAN+rVV10.", "zero_point_term_to_add_eV": {"r²SCAN+rVV10": 0.05}}, {"quantity": "reaction energy before anything leaves", "definition": "The energy of the path's end less that of the reactants apart.", "eV": {"r²SCAN+rVV10": -1.46, "HSE06-D3(BJ)": -1.35, "rev-vdW-DF2": -1.35, "RPBE": -1.18, "r²SCAN+rVV10 on a finer k-mesh": -1.46}, "agreement": "The slab's 3 methods with dispersion agree on the sign, and span 0.11 eV, or 8% of r²SCAN+rVV10's value. RPBE, without dispersion, has the same sign as r²SCAN+rVV10.", "zero_point_term_to_add_eV": {"r²SCAN+rVV10": 0.14}}, {"quantity": "desorption energy of what leaves", "definition": "The energy of the products apart less that of the path's end. It includes the surface's relaxation afterwards, and no barrier to it was searched for.", "eV": {"r²SCAN+rVV10": 0.54, "HSE06-D3(BJ)": 0.52, "rev-vdW-DF2": 0.52, "RPBE": 0.24, "r²SCAN+rVV10 on a finer k-mesh": 0.54}, "agreement": "The slab's 3 methods with dispersion agree on the sign, and span 0.02 eV, or 4% of r²SCAN+rVV10's value. RPBE, without dispersion, has the same sign as r²SCAN+rVV10.", "zero_point_term_to_add_eV": {"r²SCAN+rVV10": -0.09}}], "rate_constants": {"about": "log₁₀ of rates in s⁻¹ over one saddle at one site, by harmonic transition-state theory. Each takes its method's energies, and r²SCAN+rVV10's quantum vibrations of the atoms that the zero-point terms cover, with those under 50 cm⁻¹ raised to that. The spread is that of the methods with dispersion. It isn't the whole error, since tunnelling, other paths, anharmonic motion and the other atoms' entropy are left out. None is given where a barrier is too low for the theory, or from a molecule that the method binds by under 3kT. They haven't been checked against measurements, and aren't rates of growth or etching.", "tables": [{"of": "From the gas over the saddle. It's for a free site and an ideal gas at 1 Torr, and holds while adsorbed molecules mostly desorb again. None is given where they would mostly fill the site.", "rates": [{"celsius": 250, "log10_per_second": {"r²SCAN+rVV10": null, "HSE06-D3(BJ)": 3.5, "rev-vdW-DF2": 4.9, "RPBE": 0.0}}, {"celsius": 600, "log10_per_second": {"r²SCAN+rVV10": 4.0, "HSE06-D3(BJ)": 3.0, "rev-vdW-DF2": 3.9, "RPBE": 0.9}, "spread_in_decades": 1.0}]}, {"of": "From the adsorbed complex over the saddle. The molecule can desorb instead, so this doesn't rank gases by how readily they react.", "rates": [{"celsius": 25, "log10_per_second": {"r²SCAN+rVV10": 2.0, "HSE06-D3(BJ)": 0.4, "rev-vdW-DF2": 2.4, "RPBE": -0.6}, "spread_in_decades": 2.0}, {"celsius": 250, "log10_per_second": {"r²SCAN+rVV10": 6.7, "HSE06-D3(BJ)": 5.8, "rev-vdW-DF2": 7.0, "RPBE": 5.3}, "spread_in_decades": 1.2}, {"celsius": 600, "log10_per_second": {"r²SCAN+rVV10": 9.3, "HSE06-D3(BJ)": 8.7, "rev-vdW-DF2": 9.4, "RPBE": 8.4}, "spread_in_decades": 0.7}]}, {"of": "Backwards from the path's end over the saddle. The molecule can desorb instead, so this doesn't rank gases by how readily they react.", "rates": [{"celsius": 25, "log10_per_second": {"r²SCAN+rVV10": -5.6, "HSE06-D3(BJ)": -6.7, "rev-vdW-DF2": -4.2, "RPBE": -10.0}, "spread_in_decades": 2.5}, {"celsius": 250, "log10_per_second": {"r²SCAN+rVV10": 2.0, "HSE06-D3(BJ)": 1.3, "rev-vdW-DF2": 2.8, "RPBE": -0.5}, "spread_in_decades": 1.5}, {"celsius": 600, "log10_per_second": {"r²SCAN+rVV10": 6.0, "HSE06-D3(BJ)": 5.6, "rev-vdW-DF2": 6.4, "RPBE": null}, "spread_in_decades": 0.8}]}]}, "notes": ["Where two minima follow each other on the path, the saddle between them wasn't located. They can differ in conformation or in bonding.", "Si84–N113 parted between intermediate 1 and the path's end, along a rough scan that rose by 0.02 eV at most and stayed below the highest saddle.", "A separate search over sites and conformers found no product of this equation alone that lies more than 0.05 eV below this path's."], "states": {"about": "All of these are r²SCAN+rVV10's, unless a key names another method. An atom's number is its place in the cell, and a bonded neighbour is any atom within about 1.3 times the sum of the covalent radii, which at a saddle can be a mere contact. Energies count from the surface before the step, with any arriving gas far away. An imaginary wavenumber is from DFT's curvature along a direction that the optimiser's model gave, so its size is roughly a lower limit. Stiff vibrations are the harmonic ones above 1300 cm⁻¹, of the atoms around the reacting bonds alone. A slab's gap and edges are those of the whole thin slab at its k-points, surface states and underside included, so they aren't the material's own. Where a molecule has no bound empty level, its LUMO is a state of its box. The dipole is the whole cell's, and is positive where its positive end is on top. Bader's charges are from VASP's smooth valence density, in basins that critic2 found, and in tests lay up to 0.23 e from those of our DFT code (about 6% of Si's, and 10% of H's). ", "in_order": [{"state": "the surface before the step", "is": "a minimum", "lengths_Å": {"Si84–N113": 1.71}, "stiff_vibrations_per_cm": [1572, 3529, 3615], "bonded_neighbours_Å": {"Si84": "O74 1.63, O78 1.64, N113 1.71, N77 1.72", "N113": "H114 1.01, H115 1.01, Si84 1.71"}, "bader_charges_e": {"Si84": 3.18, "N113": -1.66}, "gap_eV": {"r²SCAN+rVV10": 4.44, "HSE06-D3(BJ)": 5.19}, "band_edges_from_the_vacuum_eV": {"r²SCAN+rVV10": {"highest_filled": -5.58, "lowest_empty": -1.15}, "HSE06-D3(BJ)": {"highest_filled": -6.25, "lowest_empty": -1.06}}, "dipole_e_Å": -0.11}, {"state": "the arriving gas", "is": "a molecule of HF", "lengths_Å": {"F116–H117": 0.92}, "stiff_vibrations_per_cm": [4055], "bonded_neighbours_Å": {"F116": "H117 0.92", "H117": "F116 0.92"}, "bader_charges_e": {"F116": -0.77, "H117": 0.77}, "homo_lumo_gap_eV": {"r²SCAN+rVV10": 9.72, "HSE06-D3(BJ)": 10.73}}, {"state": "the adsorbed complex", "is": "a minimum off the path, the lowest that was found with the gas whole, which may lie at another site", "energy_eV": -0.99, "lengths_Å": {"F116–H117": 1.03, "H117–N113": 1.49, "F116–H110": 1.72}, "stiff_vibrations_per_cm": [1582, 2151, 3449, 3531], "bonded_neighbours_Å": {"H110": "O109 0.98", "N113": "H115 1.02, H114 1.02, Si84 1.76", "F116": "H117 1.03", "H117": "F116 1.03"}, "bader_charges_e": {"H110": 0.72, "N113": -1.61, "F116": -0.8, "H117": 0.7, "sum over the atoms from the gas": -0.1}, "gap_eV": {"r²SCAN+rVV10": 4.46, "HSE06-D3(BJ)": 5.26}, "dipole_e_Å": -0.23}, {"state": "the path's start", "is": "a minimum", "energy_eV": -0.93, "lengths_Å": {"Si84–F116": 3.41, "N113–H117": 1.4, "F116–H117": 1.05, "Si84–N113": 1.76}, "stiff_vibrations_per_cm": [1361, 1572, 1833, 3452, 3536], "bonded_neighbours_Å": {"Si84": "O78 1.62, O74 1.63, N77 1.70, N113 1.76", "N113": "H115 1.02, H114 1.02, Si84 1.76", "F116": "H117 1.05", "H117": "F116 1.05"}, "bader_charges_e": {"Si84": 3.18, "N113": -1.58, "F116": -0.8, "H117": 0.69, "sum over the atoms from the gas": -0.12}, "gap_eV": {"r²SCAN+rVV10": 4.47, "HSE06-D3(BJ)": 5.26}, "dipole_e_Å": -0.25}, {"state": "the saddle", "is": "a saddle", "energy_eV": -0.41, "lengths_Å": {"Si84–F116": 2.27, "N113–H117": 1.04, "F116–H117": 1.67, "Si84–N113": 1.86}, "angles_deg": {"H117–F116–Si84": 69, "N113–Si84–F116": 70, "F116–H117–N113": 121, "Si84–N113–H117": 100}, "imaginary_wavenumber_per_cm": 214, "stiff_vibrations_per_cm": [1580, 1631, 3112, 3435, 3511], "bonded_neighbours_Å": {"Si84": "O78 1.61, O74 1.62, N77 1.75, N113 1.86, F116 2.27", "N113": "H115 1.02, H114 1.02, H117 1.04, Si84 1.86", "F116": "Si84 2.27", "H117": "N113 1.04"}, "bader_charges_e": {"Si84": 3.18, "N113": -1.52, "F116": -0.83, "H117": 0.58}, "gap_eV": {"r²SCAN+rVV10": 4.3, "HSE06-D3(BJ)": 4.94}, "dipole_e_Å": 0.01}, {"state": "intermediate 1", "is": "a minimum", "energy_eV": -1.03, "lengths_Å": {"Si84–F116": 1.63, "N113–H117": 1.02, "F116–H117": 2.63, "Si84–N113": 2.13}, "stiff_vibrations_per_cm": [1302, 1628, 1655, 3331, 3483, 3543], "bonded_neighbours_Å": {"Si84": "F116 1.63, O78 1.66, O74 1.69, N77 1.75, N113 2.13", "N113": "H115 1.02, H114 1.02, H117 1.02, Si84 2.13", "F116": "Si84 1.63", "H117": "N113 1.02"}, "bader_charges_e": {"Si84": 3.22, "N113": -1.33, "F116": -0.86, "H117": 0.48}, "gap_eV": {"r²SCAN+rVV10": 4.38, "HSE06-D3(BJ)": 5.14}, "dipole_e_Å": -0.09}, {"state": "the path's end", "is": "a minimum", "energy_eV": -1.46, "lengths_Å": {"Si84–F116": 1.6, "N113–H117": 1.02, "F116–H117": 2.88, "Si84–N113": 3.72}, "stiff_vibrations_per_cm": [1645, 1674, 3389, 3512, 3566], "bonded_neighbours_Å": {"Si84": "F116 1.60, O78 1.62, O74 1.63, N77 1.68", "N113": "H114 1.01, H115 1.01, H117 1.02", "F116": "Si84 1.60", "H117": "N113 1.02"}, "bader_charges_e": {"Si84": 3.22, "N113": -1.28, "F116": -0.86, "H117": 0.46}, "gap_eV": {"r²SCAN+rVV10": 4.38, "HSE06-D3(BJ)": 5.08}, "dipole_e_Å": 0.02}, {"state": "the surface after the step", "is": "a minimum", "lengths_Å": {"Si84–F116": 1.59}, "bonded_neighbours_Å": {"Si84": "F116 1.59, O78 1.62, O74 1.62, N77 1.70", "F116": "Si84 1.59"}, "bader_charges_e": {"Si84": 3.22, "F116": -0.85}, "gap_eV": {"r²SCAN+rVV10": 4.47, "HSE06-D3(BJ)": 5.27}, "band_edges_from_the_vacuum_eV": {"r²SCAN+rVV10": {"highest_filled": -5.93, "lowest_empty": -1.45}, "HSE06-D3(BJ)": {"highest_filled": -6.6, "lowest_empty": -1.33}}, "dipole_e_Å": -0.33}, {"state": "the leaving gas", "is": "a molecule of NH₃", "lengths_Å": {"N113–H117": 1.01}, "stiff_vibrations_per_cm": [1662, 1665, 3449, 3571, 3572], "bonded_neighbours_Å": {"N113": "H114 1.01, H115 1.01, H117 1.01", "H117": "N113 1.01"}, "bader_charges_e": {"N113": -1.22, "H117": 0.42}, "homo_lumo_gap_eV": {"r²SCAN+rVV10": 6.21, "HSE06-D3(BJ)": 6.75}}]}, "structures": {"about": "Positions in Å of the reacting groups and the atoms that hold them, with the vacuum along +z. The minima and saddles are r²SCAN+rVV10's. The slab is periodic in its plane, so two bonded atoms may be printed a cell apart.", "the path's start": "O74 6.58 0.98 14.72; N77 4.36 2.42 14.85; O78 6.82 3.70 14.82; Si84 6.00 2.39 15.30; N113 6.24 2.33 17.04; H114 5.89 3.16 17.50; H115 5.83 1.52 17.50; F116 8.66 2.51 17.43; H117 7.62 2.37 17.28", "the saddle": "O74 6.56 0.93 14.74; N77 4.39 2.39 14.86; O78 6.69 3.77 14.78; Si84 6.08 2.37 15.31; N113 5.84 2.41 17.15; H114 5.42 3.30 17.45; H115 5.26 1.65 17.50; F116 8.08 2.23 16.37; H117 6.83 2.34 17.47", "the path's end": "O74 6.64 0.95 14.70; N77 4.42 2.40 14.83; O78 6.88 3.65 14.86; Si84 6.04 2.34 15.30; N113 5.07 4.67 18.03; H114 4.89 5.33 18.79; H115 5.31 3.78 18.46; F116 6.23 2.22 16.88; H117 5.92 4.99 17.56"}, "run_times": ["search for the step's paths with the learned potential PET-MAD and D3(BJ) (117 atoms): 3,823 s on 16 vCPUs (AMD EPYC).", "starts for a second search with the learned potential PET-MAD and D3(BJ) (117 atoms): 485 s on 8 vCPUs (AMD EPYC).", "searches for saddles and their ends with a learned potential, and not DFT (117 atoms): 133 s on one shared H100.", "single points on a second search's paths with the learned potential PET-MAD and D3(BJ) (117 atoms): 156 s on 4 vCPUs (Intel Xeon).", "r²SCAN+rVV10 relaxation in VASP, with the learned potential PET-MAD choosing the steps, 10 runs (113 to 117 atoms): 183 to 579 s each on 32 vCPUs (AMD EPYC, Intel Xeon).", "r²SCAN+rVV10 single point in VASP, after a rough start in RPBE, 20 runs (113 to 117 atoms): 208 to 439 s each on 32 vCPUs (AMD EPYC, Intel Xeon).", "r²SCAN+rVV10 relaxation of a molecule in VASP, with the learned potential PET-MAD choosing the steps, 3 runs (2 to 4 atoms): 78 to 112 s each on 8 vCPUs (AMD EPYC).", "r²SCAN+rVV10 single point of a molecule in VASP, after a rough start in RPBE, 5 runs (2 to 4 atoms): 36 to 98 s each on 8 vCPUs (AMD EPYC, Intel Xeon).", "r²SCAN+rVV10 search for saddles and their ends in VASP, with the learned potential PET-MAD choosing the steps (117 atoms): 7,623 s on 32 vCPUs (AMD EPYC).", "search for the lowest product with the learned potential PET-MAD and D3(BJ) (117 atoms): 394 s on 16 vCPUs (AMD EPYC).", "first guesses at the step's saddles with the learned potential PET-MAD and D3(BJ) (117 atoms): 310 s on 16 vCPUs (AMD EPYC).", "relaxations with a learned potential, and not DFT (113 atoms): 21 s on one shared H100.", "checks of the proposed structures with the learned potential PET-MAD and D3(BJ) (117 atoms): 51 s on 8 vCPUs (AMD EPYC).", "rev-vdW-DF2 single point of a molecule in VASP, after a rough start in RPBE, 2 runs (2 to 4 atoms): 33 to 34 s each on 8 vCPUs (AMD EPYC).", "RPBE single point of a molecule in VASP, after a rough start in RPBE, 2 runs (2 to 4 atoms): 15 to 20 s each on 8 vCPUs (AMD EPYC).", "HSE06-D3(BJ) single point of a molecule in VASP, after a rough start in RPBE, 2 runs (2 to 4 atoms): 28 to 30 s each on 8 vCPUs (AMD EPYC).", "rev-vdW-DF2 single point in VASP, after a rough start in RPBE, 7 runs (113 to 117 atoms): 140 to 200 s each on 16 vCPUs (AMD EPYC, Intel Xeon).", "RPBE single point in VASP, after a rough start in RPBE, 7 runs (113 to 117 atoms): 138 to 247 s each on 16 vCPUs (AMD EPYC, Intel Xeon).", "HSE06-D3(BJ) single point in VASP, after a rough start in RPBE, 7 runs (113 to 117 atoms): 253 to 394 s each on 32 vCPUs (AMD EPYC).", "r²SCAN+rVV10 force constants by finite differences in VASP, 7 runs (113 to 117 atoms): 2,584 to 8,884 s each on 32 vCPUs (AMD EPYC, Intel Xeon).", "r²SCAN+rVV10 force constants by finite differences in VASP, 2 runs (2 to 4 atoms): 263 to 432 s each on 8 vCPUs (AMD EPYC).", "search for adsorbed complexes with the learned potential PET-MAD and D3(BJ) (117 atoms): 787 s on 16 vCPUs (AMD EPYC)."]}